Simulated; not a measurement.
{"formula": "AgInTe2", "space_group": "I-42d", "property": "the electronic and static permittivities, Born charges and optical vibrations at Γ", "method": {"name": "the dielectric response, starting from the crystal as relaxed in r²SCANh", "program": "our DFT code", "as_run": ["Our DFT code calculated the response to a field and the vibrations at Γ by perturbation theory in r²SCANh, for the relaxed crystal. The force constants come from a coarser k-mesh than usual, and are corrected by the change that r²SCAN shows between the two."], "in_general": "Perturbation theory gives the electronic permittivity and, except in most magnets, the Born charges. Where it can't take the ground state's functional, another stands in. Harmonic vibrations give the ions' part. Against measurements, r²SCAN's electronic permittivity was typically 5% off (HSE06's 2%), at worst 31% high or 66% low, and the top frequency 3%. Across 120 crystals, r²SCAN's static permittivity was typically 4% off below 20, and 21% above. Our DFT code gives the electrons' response and force constants. A repeat uses VASP. Our own scripts take slopes where runs give only forces or Berry phases, impose symmetry and sum rules, find the modes, and apply Gonze and Lee's formulas."}, "notes": ["Our DFT code calculated the response to a field and the vibrations at Γ by perturbation theory in r²SCANh, for the relaxed crystal. The force constants come from a coarser k-mesh than usual, and are corrected by the change that r²SCAN shows between the two."], "caution": "Some of these results are doubtful; see the notes after them.", "values": {"electronic_permittivity": null, "static_permittivity": null, "refractive_index": null, "birefringence": null, "lowest_optical_vibration_at_Γ_in_cm⁻¹": null, "highest_vibration_at_Γ_without_the_longitudinal_shift_in_cm⁻¹": null, "highest_vibration_at_Γ_with_the_longitudinal_shift_in_cm⁻¹": null}, "structure": {"cell": {"a": 6.514, "c": 12.794}, "sites": [["Ag", "4a", 0, 0, 0], ["In", "4b", 0, 0, 0.5], ["Te", "8d", 0.2489, 0.25, 0.125]], "relaxed_in": "r²SCANh", "starting_structure": "a measured one from the Crystallography Open Database"}, "notes_on_the_results": {"notes": ["This tool's values are printed only as calculated, and are too unsure to count as results. The response to a field didn't converge with the k-points of our usual mesh, and no finer one was run.", "Electronic permittivity ε∞, with the ions held: 7.83 in the plane of a and b and 7.93 along c, with a mean of 7.87. Well below the gap and above the vibrations, the mean gives a refractive index of 2.805, and the birefringence is 0.018, with the higher index for a field along c.", "Born charges in e, as means over directions: Ag +1.21, In +2.80, Te −2.00 (principal values −2.69, −1.78 and −1.54).", "Static permittivity, with the ions free and the cell held: 10.1 in the plane of a and b and 10.8 along c, with a mean of 10.4. Of the 2.50 that the ions add to the mean, 0.99 comes from the vibration at 164 cm⁻¹ (kinetic energy 59% In and 41% Te), 0.46 from that at 125 cm⁻¹ (57% Te and 37% Ag) and 0.44 from that at 166 cm⁻¹ (58% Te and 41% In). The lowest vibration that adds 0.1 or more is at 100 cm⁻¹ (68% Ag, 17% In and 16% Te), and adds 0.19. The polar vibrations' mean frequency, weighted by what each adds and taken over inverse squares, is 141 cm⁻¹. That leaves out those under 100 cm⁻¹, which together add only 0.06.", "Optical vibrations at Γ, without the longitudinal shift, in cm⁻¹: 31* (×2), 45*, 52, 54* (×2), 100* (×2), 114, 116, 122, 125*, 127* (×2), 136, 164* (×2), 166*, 167* (×2), 167. Those marked * are infrared-active. The lowest one's kinetic energy is 54% Ag and 37% Te, and the highest one's 54% In and 46% Te. With the field that a long polar wave brings, the highest frequency in any direction is 182 cm⁻¹, and that vibration's kinetic energy is 52% Te and 47% In."], "on_the_method": {"caveats": ["This tool's values are printed only as calculated, and are too unsure to count as results."]}}, "run_times": {"this_calculation": ["Our DFT code, r²SCANh DFPT Γ-point phonons with their ground state (8 atoms, 16 k-points): 13 min on 16 vCPUs (Intel Xeon).", "Our DFT code, r²SCAN DFPT Γ-point phonons with their ground state (8 atoms, 16 k-points): 87 s on 4 vCPUs (AMD EPYC).", "Our DFT code, r²SCAN DFPT Γ-point phonons with their ground state (8 atoms, 147 k-points): 4.8 min on 16 vCPUs (Intel Xeon).", "Our DFT code, r²SCANh single point (8 atoms, 32 k-points): 31 s on 16 vCPUs (AMD EPYC).", "Our DFT code, r²SCANh DFPT permittivity and Born charges with their ground state (8 atoms, 32 k-points): 8.4 min on 32 vCPUs (Intel Xeon).", "Together these used 9.6 vCPU-hours."]}}